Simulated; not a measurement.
{"formula": "BiMg2RhO6", "space_group": "R3", "property": "piezoelectric response", "method": {"name": "r²SCAN, from the Berry phases and stresses of strained cells, the Born charges and the vibrations at Γ, at 0 K", "program": "dft", "known_error": "In our tests of r²SCAN on three crystals like wurtzite, d₃₃ was 2 to 20% from the measured one, and a soft crystal's coefficients, or those whose electrons' and atoms' parts largely cancel, can be much further off."}, "notes": ["The coefficients are the independent ones of one domain, in Voigt's notation, with x along a and y in the plane of a and b. e is for a held strain, and d for a free crystal. Both change sign in the inverted crystal.", "The values leave out spin–orbit coupling."], "caution": "Some of these results are doubtful; see the notes after them.", "values": {"largest_longitudinal_e_C_per_m2": 0.43, "largest_longitudinal_d_pC_per_N": 1.6, "largest_shear_d_pC_per_N": 2.6, "size_of_hydrostatic_d_pC_per_N": 2.6, "largest_longitudinal_g_mV_m_per_N": 10.0, "largest_thickness_coupling_k2_percent": 0.4, "largest_shear_thickness_coupling_k2_percent": 0.3, "largest_clamped_film_e31f_C_per_m2": 0.34, "largest_harvesting_figure_GPa": 0.74, "e_C_per_m2": {"e11": 0.18, "e14": 0.12, "e15": 0.1, "e22": -0.01, "e31": 0.44, "e33": 0.39}, "d_pC_per_N": {"d11": 1.1, "d14": 1.4, "d15": 1.0, "d22": -0.2, "d31": 0.9, "d33": 0.8}, "elastic_constants_GPa": {"C11": 277, "C12": 113, "C13": 111, "C33": 232, "C44": 94.2, "C14": -6.4, "C15": 2.4}}, "structure": {"cell": {"a": 5.263, "c": 14.082}, "sites": [["Bi", "3a", 0, 0, 0], ["Mg", "3a", 0, 0, 0.207], ["Mg", "3a", 0, 0, 0.7147], ["Rh", "3a", 0, 0, 0.5099], ["O", "9b", 0.0085, 0.6958, 0.1076], ["O", "9b", 0.0519, 0.3679, 0.271]], "relaxed_in": "r²SCAN", "starting_structure": "a calculated one from the Alexandria database"}, "ground_state": {"method": "r²SCAN", "program": "dft", "energy_above_hull_meV_per_atom": 63, "magnetic_order": "none"}, "notes_on_the_results": {"notes": ["Those differ slightly, which adds to the error of any difference between the runs, and can by itself fail a check.", "The longitudinal e is largest in size along (x, y, z) = (0.71, 0.00, 0.71), at +0.43 C/m². Of that, +0.09 comes from the electrons with the atoms held, and +0.34 from the atoms' shifts, to which the vibration at 492 cm⁻¹ (80% O and 10% Rh, by kinetic energy) gives +0.25.", "A plate's most nearly longitudinal thickness vibration has a coupling k² of up to 0.4%, with the plate's normal along (x, y, z) = (−0.36, 0.54, 0.76). Along it, the static permittivity with the cell held is 18.4, and the stiffness against stretching is 274 GPa. A shear thickness vibration's k² is up to 0.3%, with the normal along (x, y, z) = (−0.04, 0.90, 0.42). Its motion is along (x, y, z) = (0.95, 0.18, −0.26), with an e of 0.19 C/m² in size and a stiffness at zero field of 79.2 GPa. The static permittivity along that normal is 17.6.", "In a film that its substrate holds in the plane, the transverse coefficient e₃₁,f, which is the charge on its faces for a stretch in the plane, is up to 0.34 C/m² in size, with the film's normal along (x, y, z) = (0.48, 0.77, 0.43). With that normal, e₃₁,f is +0.34 C/m² for a stretch along (x, y, z) = (0.87, −0.36, −0.33), against +0.01 for one across that. Of the +0.34, +0.29 comes from the electrons with the atoms held, and +0.05 from the atoms' shifts, to which the vibration at 492 cm⁻¹ (80% O and 10% Rh, by kinetic energy) gives +0.18. The harvesting figure e₃₁,f²/ε is up to 0.74 GPa, with the normal along (x, y, z) = (0.48, 0.79, 0.37), where the film's relative permittivity is 17.5.", "In size, the largest longitudinal d is 1.6 pC/N, along (x, y, z) = (−0.49, 0.76, 0.43). The largest voltage coefficient g of a plate with electrodes on its faces, which is d over the free crystal's permittivity, both along its normal, is 10.0 mV m/N, along (x, y, z) = (−0.49, 0.77, 0.40). The largest shear coefficient of any cut is 2.6 pC/N in size, with the field along (x, y, z) = (0.00, 0.98, 0.22), and the shear in a plane that contains the field. The hydrostatic coefficient, which is the polarisation that an equal pressure on all sides gives, is 2.6 pC/N in size. For a field along the polar axis, in whichever sense gives the larger result, the least of the three principal strain coefficients is 0.8 pC/N. That is no further from zero than its error of 0.8 pC/N, so its sign isn't settled.", "The remaining notes are on the crystal's structure and ground state.", "In r²SCAN, a gap as narrow as this crystal's is often half the real one, or less."]}, "run_times": {"this_property": ["r²SCAN DFPT Γ-point phonons, permittivity and Born charges with their ground state (10 atoms, 7×7×7 k-mesh, further k-points of its own for the field's response): 1.8 min on 16 vCPUs (Intel Xeon).", "r²SCAN single point with Berry-phase polarisation (10 atoms, 9×9×9 k-mesh): 44 s on 4 vCPUs (Intel Xeon).", "r²SCAN single point with Berry-phase polarisation, 3 runs (10 atoms, 9×9×9 k-mesh): 14 to 30 s each on 16 vCPUs, summing to 73 s.", "r²SCAN single point with Berry-phase polarisation (10 atoms, 9×9×9 k-mesh): 40 s on 16 vCPUs (Intel Xeon).", "Together these used 62 vCPU-minutes."]}}